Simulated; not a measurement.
{"formula": "BaC2", "space_group": "I4/mmm", "property": "relaxed structure and ground state", "method": {"name": "r²SCAN0", "program": "dft", "in_general": "The crystal is relaxed with density functional theory in a plane-wave PAW code, using r²SCAN0, a hybrid of r²SCAN with a quarter of exact exchange, with spin. DFT starts from a learned potential's guess (PET-MAD or PET-OMat) where that lies near the starting structure, and from the starting structure too where the guess goes far. A few collinear magnetic orders are tried wherever a moment survives, and the relaxation keeps the starting symmetry unless such an order lowers it. All this is at 0 K, for perfectly ordered crystals, without zero-point energy, spin–orbit coupling, a Hubbard U or long-range dispersion forces. Here r²SCAN relaxes each crystal first and searches its magnetic orders. r²SCAN0 then relaxes it again on a coarser k-mesh, and its energy is corrected to the usual mesh by the change that r²SCAN shows between the two. In HSE06, where we tested it, that leaves an error of about 2 meV per atom in an insulator, and up to 20 in a metal. Where both functionals give a crystal no moments and a gap of over 0.15 eV, and r²SCAN shows that the coarser mesh displaces its structure, that is corrected in the same way.", "caveats": ["Here k is in the reciprocal axes of the conventional cell. r²SCAN0 is meant for wide gaps. In our tests, those that it put under 5 eV were 0.8 eV too wide on average."]}, "structure": {"cell": {"a": 4.371, "c": 7.229}, "sites": [["Ba", "2a", 0, 0, 0], ["C", "4e", 0, 0, 0.4138]], "relaxed_in": "r²SCAN0", "starting_structure": "a calculated one from the Materials Project", "before_relaxation": {"space_group": "I4/mmm", "cell": {"a": 4.407, "c": 7.269}, "sites": [["Ba", "2a", 0, 0, 0], ["C", "4e", 0, 0, 0.413]]}}, "values": {"volume_Å3_per_atom": 23.01, "density_g_per_cm3": 3.88, "formation_energy_eV_per_atom": -0.111, "band_gap_eV": 3.79, "least_direct_gap_eV": 4.36, "magnetic_order": "none"}, "notes_on_the_results": {"notes": ["Relaxed BaC₂: space group I4/mmm, 3 atoms in the primitive cell, 23.01 Å³ per atom, 3.88 g/cm³", "Neighbours: Ba has 10 C (2 at 2.99 and 8 at 3.15 Å). C has 1 C at 1.25 Å and 5 Ba (1 at 2.99 and 4 at 3.15 Å).", "Formation energy: −0.111 eV per atom, from bcc Ba (space group Im-3m) and graphite (space group P6_3/mmc).", "Magnetism: no moments.", "r²SCAN had relaxed the crystal to 23.14 Å³ per atom.", "Band gap (r²SCAN0): 3.79 eV, indirect, from a point near k = (0.33, 0, 0.58) to the zone-boundary point k = (0.5, 0.5, 0). The least direct gap is 4.36 eV, at the zone-boundary point k = (0.5, 0.5, 0). On this structure r²SCAN's gap is 1.94 eV, and its least direct gap is 2.64 eV. Here k is in the reciprocal axes of the conventional cell. r²SCAN0 is meant for wide gaps. In our tests, those that it put under 5 eV were 0.8 eV too wide on average."]}, "run_times": {"this_calculation": ["r²SCAN single point, 4 runs (3 atoms): from 4 s (128 k-points, spin-polarised) to 7 s (600 k-points) on 4 vCPUs, summing to 19 s.", "r²SCAN relaxation (3 atoms, 128 k-points, 4 steps): 5 s on 4 vCPUs (Intel Xeon Platinum 8488C).", "r²SCAN0 relaxation (3 atoms, 75 k-points, 5 steps): 12 s on 16 vCPUs (Intel Xeon).", "r²SCAN single point with band energies, 2 runs (3 atoms, 128 k-points): 7 s (bands at 90 k-points) and 8 s (bands at 37 k-points) on 4 vCPUs (Intel Xeon).", "r²SCAN0 single point with band energies (3 atoms, 128 k-points, bands at 2 k-points): 13 s on 16 vCPUs (Intel Xeon).", "Together these used 9.3 vCPU-minutes."]}}